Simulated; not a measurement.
{"formula": "BiAl2S4", "space_group": "P4/nnc", "property": "surface energy and band edges", "of": {"face": "(1 1 0)", "termination": "half a plane of Bi, with S at 0.99 Å beneath it as cut"}, "method": {"name": "r²SCAN on a slab, with HSE06 for the band edges that are marked so", "program": "dft", "known_error": "In our tests on ten faces, ionisation energies were on average 0.4 eV off in HSE06 and 0.8 in r²SCAN, and up to 1.1 and 1.7 too low (MgO), and seven faces' affinities 0.3 and 0.4 eV off on average, and up to 0.9 and 1.2; the surface energy is untested."}, "notes": ["The band edges are the crystal's own, and leave out the face's states in the gap.", "The cut leaves half of one plane on each side, and a face that ends in a whole plane can have very different values.", "The cut breaks 6.2 Bi–S (2.85 Å) bonds per nm², for the two new faces together.", "The slab is bare and stoichiometric. A learned potential (PET-OMat) chose its cut and starting positions, from which r²SCAN relaxed it, with its middle held. A reconstruction may have been missed.", "The remaining notes are on the crystal's structure and ground state.", "Without spin–orbit coupling, the gap in r²SCAN of a compound of Pb, Bi or Po can be far wider than the real one, as it is in PbTe and Bi₂Te₃.", "With spin–orbit coupling a gap in r²SCAN is usually too narrow, so it needn't be nearer the real one than the gap without."], "structure": {"origin_choice": 2, "cell": {"a": 7.621, "c": 11.944}, "sites": [["Bi", "4e", 0.25, 0.25, 0.1188], ["Al", "4c", 0.25, 0.75, 0.75], ["Al", "4d", 0.25, 0.75, 0], ["S", "16k", 0.0895, 0.5944, 0.6251]], "relaxed_in": "r²SCAN", "starting_structure": "a calculated one from the Materials Project", "slab": {"atoms": 84, "thickness_A": 16.2, "surface_cell": {"a": 10.78, "b": 11.94, "gamma": 90.0}}}, "values": {"surface_energy_J_per_m2": 0.37, "ionisation_energy_eV": 5.67, "electron_affinity_eV": 2.7, "ionisation_energy_hse06_eV": 5.94, "electron_affinity_hse06_eV": 2.56, "gap_at_face_eV": 1.86, "filled_surface_states_above_valence_top_eV": 0.21, "empty_surface_states_below_conduction_bottom_eV": 0.9, "tensile_surface_stress_averaged_over_directions_N_per_m": 0.1, "outer_atoms_move_out_from_slab_middle_A": {"Bi": -0.46}}, "ground_state": {"method": "r²SCAN", "program": "dft", "energy_above_hull_meV_per_atom": 0, "magnetic_order": "none"}, "notes_on_the_results": {"notes": ["The values leave out spin–orbit coupling, which takes the crystal's gap from 2.97 to 2.01 eV, and can move both band edges."]}, "run_times": {"this_property": ["The learned potential PET-OMat, first guess at the structure, which DFT may not use (28 atoms): 10 s on 4 vCPUs (AMD EPYC).", "The learned potential PET-OMat, screening and relaxations of candidate slabs, 4 runs: from 66 s (at most 128 atoms, 1 face) to 8.8 min (at most 128 atoms, 13 faces) on 16 vCPUs, summing to 19 min.", "r²SCAN relaxation in a fixed cell, 6 runs (cell with vacuum): from 36 s (56 atoms, 6 k-points, 6 steps) to 90 s (84 atoms, 6 k-points, 9 steps) on 16 vCPUs (AMD EPYC), summing to 5.9 min.", "r²SCAN single point, 9 runs (cell with vacuum): from 18 s (56 atoms, 2 k-points) to 45 s (84 atoms, 6 k-points) on 16 vCPUs (AMD EPYC), summing to 4.2 min.", "r²SCAN single point, 3 runs (28 atoms): from 26 s (24 k-points) to 29 s (20 k-points) on 4 vCPUs (AMD EPYC), summing to 82 s.", "r²SCAN single point with band energies, 3 runs (84 atoms, cell with vacuum): from 73 s (4 k-points, bands at 14 k-points) to 82 s (6 k-points, bands at 17 k-points) on 16 vCPUs (AMD EPYC), summing to 3.9 min.", "r²SCAN single point with band energies (28 atoms, 18 k-points, bands at 1 k-point): 17 s on 4 vCPUs (AMD EPYC).", "HSE06 single point with band energies (28 atoms, 18 k-points, bands at 4 k-points): 28 s on 32 vCPUs (AMD EPYC).", "HSE06 single point, 3 runs (56 atoms, cell with vacuum): from 18 min to 25 min (both of those: 4 k-points) on 16 vCPUs (AMD EPYC), summing to 64 min.", "Together these used 26 vCPU-hours.", "These runs were for 3 cuts of its faces together."]}}